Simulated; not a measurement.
{"formula": "ScMgSn", "space_group": "Pnma", "property": "Bader charges", "method": {"name": "r²SCAN, with Bader's analysis of the density", "program": "our DFT code", "known_error": "In our tests on over 100 crystals, our DFT code's and VASP's mean charges of an element differed by 0.01 e in the median, and by about 0.3 e at most, in perchlorates, where our DFT code's match a calculation with all the electrons."}, "notes": ["A Bader charge is not an oxidation state: in a salt it's usually smaller, and in an alloy it also counts how the atoms share the space.", "Our own script averages the atoms' charges, and gives any maximum of the density on a bond between two like atoms of a non-metal or metalloid to those atoms.", "Electrons between the atoms, as in an electride, count as an atom's unless the density has a maximum there.", "The values leave out spin–orbit coupling."], "caution": "The crystal's structure or ground state is in some doubt; see the notes after the results.", "values": {"mean_charges_e": {"Sc": 1.4, "Mg": 1.46, "Sn": -2.86}, "mean_basin_volumes_Å3": {"Sc": 14.3, "Mg": 7.4, "Sn": 46.9}}, "structure": {"cell": {"a": 7.166, "b": 4.339, "c": 8.824}, "sites": [["Sc", "4c", 0.0383, 0.25, 0.1739], ["Mg", "4c", 0.1449, 0.25, 0.5593], ["Sn", "4c", 0.2483, 0.25, 0.87]], "relaxed_in": "r²SCAN", "starting_structure": "a calculated one from the Alexandria database"}, "ground_state": {"method": "r²SCAN", "program": "our DFT code", "energy_above_hull_meV_per_atom": 47, "magnetic_order": "ferromagnetic"}, "notes_on_the_results": {"notes": ["The remaining notes are on the crystal's structure and ground state.", "The crystal lies 47 meV per atom above another structure of this formula, one from our own calculations in space group I4/mmm.", "DFT often gives a metal weak moments that the real one lacks, so this one's may not be real."]}, "run_times": {"this_property": ["Our DFT code, r²SCAN single point with Bader charges (12 atoms, 320 k-points, spin-polarised): 41 s on 16 vCPUs (AMD EPYC)."]}}